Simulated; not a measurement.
{"formula": "K4Nb2S11", "space_group": "Pca2_1", "property": "relaxed structure and ground state", "method": {"name": "optB88-vdW", "program": "VASP 6.6.1", "in_general": "The crystal is relaxed with density functional theory in VASP, a plane-wave PAW code, using optB88-vdW, a nonlocal van der Waals functional, with spin. DFT starts from a learned potential's guess (PET-MAD or PET-OMat) where that lies near the starting structure, and from the starting structure too where the guess goes far. A few collinear magnetic orders are tried wherever a moment survives, and the relaxation keeps the starting symmetry unless such an order lowers it. All this is at 0 K, for perfectly ordered crystals, without zero-point energy, spin–orbit coupling or a Hubbard U. VASP gives the energies, forces and stresses, and our own optimiser moves the atoms and the cell, with the stress corrected for the finite cutoff."}, "structure": {"cell": {"a": 13.171, "b": 7.42, "c": 17.926}, "sites": [["K", "4a", 0.0367, 0.2132, 0], ["K", "4a", 0.0867, 0.1846, 0.2973], ["K", "4a", 0.2127, 0.7986, 0.1505], ["K", "4a", 0.2248, 0.6495, 0.8981], ["Nb", "4a", 0.0616, 0.2587, 0.7452], ["Nb", "4a", 0.121, 0.2025, 0.5566], ["S", "4a", 0.0187, 0.4734, 0.6423], ["S", "4a", 0.0195, 0.023, 0.6496], ["S", "4a", 0.0477, 0.7615, 1.0014], ["S", "4a", 0.0633, 0.4019, 0.4497], ["S", "4a", 0.0856, 0.7455, 0.3087], ["S", "4a", 0.1017, 0.5832, 0.7317], ["S", "4a", 0.1606, 0.0075, 0.7995], ["S", "4a", 0.1819, 0.2538, 0.8548], ["S", "4a", 0.1899, 0.9698, 0.494], ["S", "4a", 0.2345, 0.4119, 0.073], ["S", "4a", 0.246, 0.2302, 0.662]], "relaxed_in": "optB88-vdW", "starting_structure": "a measured one from the Crystallography Open Database", "before_relaxation": {"space_group": "Pca2_1", "cell": {"a": 13.107, "b": 7.471, "c": 17.966}, "sites": [["K", "4a", 0.0452, 0.2098, 0], ["K", "4a", 0.0868, 0.179, 0.2975], ["K", "4a", 0.2196, 0.805, 0.1467], ["K", "4a", 0.2297, 0.6535, 0.8939], ["Nb", "4a", 0.0589, 0.259, 0.7413], ["Nb", "4a", 0.1165, 0.2082, 0.5527], ["S", "4a", 0.0139, 0.4718, 0.6401], ["S", "4a", 0.019, 0.0261, 0.6455], ["S", "4a", 0.0513, 0.7569, 0.9962], ["S", "4a", 0.0571, 0.4064, 0.4484], ["S", "4a", 0.084, 0.744, 0.3036], ["S", "4a", 0.0963, 0.5806, 0.7279], ["S", "4a", 0.1587, 0.0143, 0.7973], ["S", "4a", 0.179, 0.2597, 0.8488], ["S", "4a", 0.1853, 0.9848, 0.4884], ["S", "4a", 0.2408, 0.4174, 0.0695], ["S", "4a", 0.2427, 0.2385, 0.656]]}}, "values": {"volume_Å3_per_atom": 25.76, "density_g_per_cm3": 2.63, "formation_energy_eV_per_atom": -1.034, "band_gap_eV": 1.37, "least_direct_gap_eV": 1.37, "magnetic_order": "none"}, "measured": ["Measured at 293 K: a = 13.107 Å, b = 7.471 Å and c = 17.966 Å (European Journal of Solid State and Inorganic Chemistry 33, 527, 1996; COD 4030817). The relaxed volume is 0.4% smaller. In the measured cell, the relaxed fractional coordinates put every atom within 0.14 Å of its measured place."], "notes_on_the_results": {"notes": ["Relaxed K₄Nb₂S₁₁: space group Pca2_1, 68 atoms in the primitive cell, 25.76 Å³ per atom, 2.63 g/cm³", "Neighbours: K1 has 8 S at 3.25 to 3.80 Å [3 more S at 4.03 to 4.08 Å]. K2 has 8 S at 3.19 to 3.58 Å [3 more S at 4.01 to 4.10 Å]. K3 has 10 S at 3.20 to 3.90 Å [2 more S at 4.26 to 4.28 Å]. K4 has 8 S at 3.05 to 3.60 Å [1 more S at 3.92 Å]. Nb1 and Nb2 have 7 S (6 at 2.25 to 2.54 and 1 at 2.86 to 2.87 Å) [distorted NbS₇ pentagonal bipyramid]. S1 and S11 have 1 S at 2.10 Å, 2 Nb (1 at 2.50 to 2.51 and 1 at 2.86 to 2.87 Å) and 2 K at 3.25 to 3.66 Å. S2 has 2 Nb at 2.51 and 2.52 Å (88° apart) and 4 K (3 at 3.29 to 3.37 and 1 at 3.90 Å). S3, S4, S6, S8 and S10 have 1 S at 2.10 to 2.11 Å, 1 Nb at 2.45 to 2.54 Å (S–S–Nb 63 to 67°) and 3 K at 3.09 to 3.60 Å. S5 has 1 Nb at 2.25 Å and 4 K (3 at 3.05 to 3.32 and 1 at 3.80 Å). S7 has 1 S at 2.10 Å, 1 Nb at 2.47 Å (S–S–Nb 66°) and 4 K at 3.30 to 3.58 Å. S9 has 1 Nb at 2.25 Å and 3 K (1 at 3.14, 1 at 3.28 and 1 at 3.34 Å). The shortest Nb–Nb distance is 3.50 Å and K–Nb 3.85 Å.", "Formation energy: −1.034 eV per atom, from bcc K (space group Im-3m), bcc Nb (space group Im-3m) and orthorhombic S₈ (space group Fddd).", "Magnetism: no moments survive from a start with parallel spins.", "Band gap (optB88-vdW): 1.37 eV, direct, at the zone-boundary point k = (0, 0.5, 0). The conduction bands are as low at a point near k = (0.33, 0.5, 0), to within 0.01 eV. Here k is in the reciprocal axes of the conventional cell."]}, "run_times": {"this_calculation": ["The learned potential PET-MAD, first guess at the structure, which DFT may not use (68 atoms): 13 s on 4 vCPUs (Intel Xeon).", "VASP, optB88-vdW single point, 2 runs (68 atoms): 16 min (4 k-points, spin-polarised, light settings) and 21 min (16 k-points) on 32 vCPUs (AMD EPYC).", "The learned potential PET-OMat, finite-difference Hessian to precondition DFT's relaxation (68 atoms): 19 s on 4 vCPUs (Intel Xeon).", "VASP, optB88-vdW relaxation (68 atoms, 4 k-points, 6 steps): 53 min on 32 vCPUs (AMD EPYC).", "VASP, optB88-vdW single point with band energies (68 atoms, 6 k-points, bands at 58 k-points): 88 min on 32 vCPUs (AMD EPYC).", "Together these used 95 vCPU-hours."]}}